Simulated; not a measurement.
{"formula": "Ba2Sr3As3", "space_group": "P6_3/mcm", "property": "magnetic moments under pressure", "method": {"name": "r²SCAN+rVV10, from cells of slightly less and more volume with the shape and atoms relaxed, at 0 K", "program": "dft", "known_error": "In our tests of r²SCAN on three strongly magnetic metals, the net moment's fall with pressure was within 12% of the measured one in two of them, but three times too small in YFe₂, and in 29 crystals whose d ln m/d ln V was 1 or more, another meta-GGA found no magnetic order in half, and typically differed by a factor of two in the rest."}, "caution": "Some of these results are doubtful; see the notes after them.", "values": {"log_moment_slope_with_log_volume": -0.28, "hydrostatic_bulk_modulus_GPa": 29.8}, "structure": {"cell": {"a": 9.171, "c": 7.478}, "sites": [["Ba", "4d", "1/3", "2/3", 0], ["Sr", "6g", 0.2552, 0, 0.25], ["As", "6g", 0.6139, 0, 0.25]], "relaxed_in": "r²SCAN+rVV10", "starting_structure": "a calculated one from the Alexandria database"}, "ground_state": {"method": "r²SCAN+rVV10", "program": "dft", "energy_above_hull_meV_per_atom": 20, "magnetic_order": "ferromagnetic", "kind_of_order_is_decided_in_this_method": false}, "notes_on_the_results": {"notes": ["With 2% less and more volume (steps of 0.02 in ln V), and the shape and atoms relaxed, in the same magnetic order, the pressure changes by +0.63 and −0.57 GPa, which is a bulk modulus of 29.8 GPa. Each 1% of volume changes a by 0.11% and c by 0.78%.", "The integral of the spin density's size, which is 0.12 μB per atom, changes by +0.46% when squeezed and by −0.68% when stretched, so d ln m/d ln V is −0.28. The net moment changes by +0.008 and −0.010 μB per formula unit.", "Its elastic constants didn't settle whether the structure is mechanically stable, and these results are for it with its symmetry kept.", "The remaining notes are on the crystal's structure and ground state.", "The magnetic order is undecided, since a rougher run with opposed spins, which are slight within the atomic spheres, ended near or below parallel spins and wasn't followed up. DFT often gives a metal weak moments that the real one lacks, so this one's may not be real."]}, "run_times": {"this_property": ["r²SCAN+rVV10 relaxation in a fixed cell, 5 runs (16 atoms, 252 k-points, spin-polarised): from 24 s (1 step) to 63 s (4 steps) on 16 vCPUs (AMD EPYC), summing to 3.5 min."]}}